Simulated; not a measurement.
{"formula": "AgOF", "space_group": "P-1", "property": "Raman spectrum", "method": {"name": "harmonic modes at Γ, from force constants by displacements in r²SCAN, and Raman tensors by perturbation theory in PBEsol, with Placzek's formula for a powder's areas at 532 nm and 300 K, off resonance", "program": "The DFT code, with our own scripts for the modes, their symmetries and their areas", "known_error": "In our tests on 11 magnets with a gap, ten of them with a U, half of 62 measured Raman lines were met within 1.2%, and nine in ten within 3.8%."}, "notes": ["Strongest means of largest area. Widths aren't calculated, and a narrow line may stand taller.", "At third order the DFT code takes a magnet only in a GGA without a U, whose gap is usually far too narrow, and the response may then be several times too large. So the lines' areas, the permittivity and any longitudinal frequency are unsettled, and nothing that rests on them counts as a value.", "Only a few kinds of bond are examined in naming a mode's motion, so it may also stretch others.", "Scattering by magnons is left out.", "The remaining notes are on the crystal's structure and ground state.", "Where the moments lie on non-metals, the gap in r²SCAN can be far narrower than a hybrid functional's.", "r²SCAN can choose the wrong magnetic order, or give one to a crystal that really has none."], "caution": "Some of these results are doubtful; see the notes after them.", "structure": {"cell": {"a": 3.231, "b": 3.597, "c": 7.81, "alpha": 96.24, "beta": 95.24, "gamma": 88.15}, "sites": [["Ag", "2i", 0.1942, 0.21, 0.3349], ["O", "2i", -0.0603, 0.1385, 0.0457], ["F", "2i", 0.3087, 0.2876, 0.6453]], "relaxed_in": "r²SCAN", "starting_structure": "a calculated one from the Alexandria database"}, "values": {"lines_allowed_by_symmetry": 9, "strongest_line_cm-1": null, "strongest_line_percent_of_area": null, "strongest_line_efficiency_1e-9_per_cm_per_sr": null, "total_efficiency_1e-9_per_cm_per_sr": null, "lines": [{"frequency_cm-1": 31, "symmetry": "Ag", "area_percent_of_strongest": null, "kinetic_energy_and_motion": "Ag 87%"}, {"frequency_cm-1": 42, "symmetry": "Ag", "area_percent_of_strongest": null, "kinetic_energy_and_motion": "Ag 86%"}, {"frequency_cm-1": 75, "symmetry": "Ag", "area_percent_of_strongest": null, "kinetic_energy_and_motion": "Ag 81%, F 19%"}, {"frequency_cm-1": 150, "symmetry": "Ag", "area_percent_of_strongest": null, "kinetic_energy_and_motion": "O 97%; turns O₂ groups"}, {"frequency_cm-1": 187, "symmetry": "Ag", "area_percent_of_strongest": null, "kinetic_energy_and_motion": "F 75%, Ag 16%"}, {"frequency_cm-1": 196, "symmetry": "Ag", "area_percent_of_strongest": null, "kinetic_energy_and_motion": "F 85%"}, {"frequency_cm-1": 264, "symmetry": "Ag", "area_percent_of_strongest": null, "kinetic_energy_and_motion": "F 87%"}, {"frequency_cm-1": 296, "symmetry": "Ag", "area_percent_of_strongest": null, "kinetic_energy_and_motion": "O 90%; turns O₂ groups"}, {"frequency_cm-1": 1410, "symmetry": "Ag", "area_percent_of_strongest": null, "kinetic_energy_and_motion": "O 100%; stretches O–O"}], "optical_modes_by_where_symmetry_allows_them": {"Raman": "9Ag", "infrared": "6Au"}, "mean_electronic_permittivity_in_PBEsol": null}, "ground_state": {"method": "r²SCAN", "program": "dft", "energy_above_hull_meV_per_atom": 48, "magnetic_order": "antiferromagnetic"}, "notes_on_the_results": {"notes": ["Its lines under 50 cm⁻¹ aren't counted among the strongest, in the shares or in the efficiencies. They lie close to the laser's own line, and their areas go nearly as the inverse square of an unsure frequency. As calculated, and in percent of the strongest line above 50 cm⁻¹, those areas are 13 at 31 and 10 at 42 cm⁻¹.", "By the unsettled areas, the line of largest area above 50 cm⁻¹, at 150 cm⁻¹ and of symmetry Ag, has an efficiency of 13395 × 10⁻⁹ per cm and steradian, and 26% of the area of all the lines above 50 cm⁻¹. Together, they have 51705 × 10⁻⁹ per cm and steradian.", "The line at 1410 cm⁻¹ is 99% as strong as the strongest, so a small error could make them change places.", "With a least direct gap of only 0.71 eV in PBEsol, the Raman strengths are rough, and in our test a gap of 1.2 eV gave ZnO the wrong strongest line. They grow fast as a gap narrows, so any error in the gap shows in them, and a laser of 2.33 eV that is near the real gap, or above it, gives other strengths, by resonance.", "In its harmonic spectrum, by frozen waves, a mode at Γ or on the zone's boundary is too soft, beside the calculation's noise, to be sure of its frequency or that it's real.", "The remaining notes are on the crystal's structure and ground state.", "The crystal's relaxation moved far from the starting structure."]}, "run_times": {"this_property": ["r²SCAN finite-difference Γ-point phonons with their ground state, 2 runs (12 atoms, spin-polarised): 4.1 min (126 k-points) and 12 min (550 k-points) on 16 vCPUs (Intel Xeon).", "PBEsol single point (12 atoms, 56 k-points, spin-polarised): 9 s on 4 vCPUs (AMD EPYC).", "PBEsol single point (12 atoms, 224 k-points, spin-polarised): 12 s on 16 vCPUs (Intel Xeon).", "PBEsol DFPT Raman tensors and χ⁽²⁾ with their ground state (12 atoms, 84 k-points, 432-point k-mesh for the field's response in a reduced basis, spin-polarised): 73 min on 16 vCPUs (Intel Xeon).", "PBEsol single point with band energies, 2 runs (12 atoms, 224 k-points, spin-polarised): 13 s (bands at 22 k-points) and 21 s (bands at 341 k-points) on 16 vCPUs (Intel Xeon).", "Together these used 24 vCPU-hours."]}}